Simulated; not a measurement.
{"formula": "Cs2ThCl8", "space_group": "C2/m", "property": "effective masses", "method": {"name": "r²SCAN+rVV10 without spin–orbit coupling or phonons, as the bare bands' conductivity masses, averaged over each edge's carriers at 300 K", "program": "The DFT code and BoltzTraP2 26.3.1"}, "notes": ["A carrier's mass is the harmonic mean over directions.", "The distance to the next band is the least at one k-point, among the states within 0.1 eV of the edge.", "A density-of-states mass gives the effective density of states at 300 K, and can lie under the conductivity mass where a band isn't parabolic.", "Values are capped at 50 mₑ. A heavier mass is only rough, and the interpolation's noise can make it far too light.", "In reality an actinide's 5f bands are much changed by spin–orbit coupling and by correlation, which are left out, so the figures for any edge that is made of them are only a rough guide.", "Coordinates of k are in the reciprocal axes of the conventional cell.", "The remaining notes are on the crystal's structure and ground state.", "The gap of a halide in r²SCAN+rVV10 is typically 25 to 35% too narrow, by our tests."], "caution": "Some of these results are doubtful; see the notes after them.", "values": {"electron_mass_mₑ": 31, "electron_masses_by_direction_mₑ": {"at 2° from [101]": 11, "at 8° from [10−1]": "over 50", "along b": "over 50"}, "electron_density_of_states_mass_mₑ": 20, "effective_density_of_conduction_states_at_300_K_per_cm3": 2.2e+21, "conduction_bottom_at": "zone-boundary point k = (0, 0, 0.5)", "distance_to_the_next_conduction_band_eV": 1.58, "hole_mass_mₑ": 4.9, "hole_masses_by_direction_mₑ": {"along b": 3.8, "at 17° from the normal to the bc plane": 4.3, "at 17° from c": 9.3}, "hole_density_of_states_mass_mₑ": 4.0, "effective_density_of_valence_states_at_300_K_per_cm3": 2e+20, "valence_top_at": "zone-boundary point k = (0, 0, 0.5)", "distance_to_the_next_valence_band_eV": 0.12}, "structure": {"cell": {"a": 10.291, "b": 9.297, "c": 8.716, "beta": 112.5}, "sites": [["Cs", "4i", 0.2285, 0, 0.6305], ["Th", "2a", 0, 0, 0], ["Cl", "4i", 0.2701, 0, 0.0322], ["Cl", "4i", 0.4298, 0, 0.3782], ["Cl", "8j", 0.0561, 0.1916, 0.2499]], "relaxed_in": "r²SCAN+rVV10", "starting_structure": "a calculated one from the Alexandria database"}, "ground_state": {"method": "r²SCAN+rVV10", "program": "dft", "energy_above_hull_meV_per_atom": 67, "magnetic_order": "none"}, "notes_on_the_results": {"notes": ["Electrons, whose edge lies at the zone-boundary point k = (0, 0, 0.5): 11.2 mₑ at 2° from [101], 140 at 8° from [10−1] and 1100 along b, with a harmonic mean of 30.9. Their density-of-states mass, with all bands and valleys, is 19.7 mₑ. At the edge's own wavevector, the next band lies 1.67 eV higher. Among the states within 0.1 eV of the edge, that vertical distance falls to about 1.58 eV.", "The remaining notes are on the crystal's structure and ground state.", "The crystal's relaxation moved far from the starting structure."], "on_the_method": {"known_error": "We have no test on bands as narrow as its electrons' and holes', whose masses depend strongly on the functional, and whose real carriers often hop as small polarons."}}, "run_times": {"this_property": ["r²SCAN+rVV10 single point with band energies, 4 runs (11 atoms, 32 k-points): from 8 s (bands at 44 k-points) to 31 s (bands at 320 k-points) on 16 vCPUs, summing to 71 s.", "BoltzTraP2, band interpolation and Boltzmann transport (11 atoms, 4 bands, 251 irreducible k-points): 3 s on 4 vCPUs (Intel Xeon).", "Together these used 19 vCPU-minutes."]}}